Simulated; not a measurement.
{"film": "amorphous In–Ga–Zn oxide (In:Ga:Zn = 2:1:2)", "defect": "an oxygen vacancy", "method": "Plane-wave PAW DFT in our DFT code, at the one k-point (¼, ¼, ¼) and at the film's own fixed lattice. r²SCAN found the structures, with the middle of a smooth cutoff at 330 eV in the searches and then at 540 eV. HSE06, DD-PBE0 and HISS are single points at those structures, at 510 eV. DD-PBE0 has 1/ε∞ = 0.265 of exact exchange, by the film's calculated ε∞, and HISS is a double range-separated hybrid. An even number of electrons was relaxed without spin, and then tested for a lower magnetic state in r²SCAN, but in the hybrids only at saddles with a narrow gap. \"HSE06, relaxed\" is no single point, but has each structure converged again in HSE06. At each charge DFT relaxed starting structures about the site, and for a full shell that stayed there a learned potential proposed more. The lowest form at the site was taken, which needn't be the lowest in the cell. Where hops were searched, it then settled, step by step, into any lower minimum that it reaches with its electrons kept, either over less than 0.2 eV or, if that minimum is no hop away, by a way no higher than its lowest hop. Values are for the settled form unless they say otherwise. A vacancy lies at that O site of the perfect film which is left over when all O are matched to those by the least movement, so it can move while trapped electrons stay on some of the same metals. An ionised one often settles at another site, and its main level then includes that move. Annealing, which wasn't done, would let an ionised one find lower sites and the glass close up further about it, and so raise its levels. A formation energy has the Fermi level at the conduction edge, counts O from ½O₂ and H from ½H₂ at rest, and has Kumagai and Oba's correction for a charge's images. A level (q/q′) is the Fermi level at which those charges tie. Levels are counted from the same method's conduction edge in the perfect cell, with its atoms at rest, so a negative one is in the gap and a positive one in the band. A hop moves an O or H by over 1.5 Å to another site, or changes what an H is bonded to. It keeps any trapped electrons at every minimum and saddle on its way, and in r²SCAN has a barrier back of at least 0.15 eV. Its barrier is r²SCAN's highest saddle over the start, with no zero-point energy or correction for images. Where it has several, those within 0.1 eV of that one were tested too, and some lower ones, as where its prefactor is large. Its rate adds the waiting time over any of them that lengthens the wait by a quarter or more in some method. An untested one may still be the slowest. A rate is along that one way, and counts no time in any minimum but the start. A hop's end may fall further. A single hop may be undone, so these aren't the activation energies of diffusion. Rates are from harmonic transition-state theory with quantum modes and no thermal expansion, times Skodje and Truhlar's tunnelling factor for a parabolic barrier. A prefactor is one saddle's rate divided by exp(−barrier/kT), so it includes the zero-point energy, which the barrier leaves out. Every method's rate has r²SCAN's prefactor, in which any other mode within 15 cm⁻¹ of zero counts as 15. A site that has no such form, as one that traps nothing, has no value. A hop is a site's lowest of its sort in r²SCAN, even where the defect would sooner ionise. A site has no value where none of that sort was converged, and may have none where its search suggests a lower one, so those that have one needn't be typical. Nor has it one in a method in which the hop is shallow, with a filled level at its start or a counted saddle over the conduction edge or within 0.3 eV of it. Two sites of a cell that give the same values, as where they lead to one form, count once. Each quantity is over the sites that have it in all the methods shown, and a method that lacks over a fifth of its sites isn't shown. Sites are grouped by the metals about the vacant site, the hydroxyl's O or the hydride, and for a level about the O that was taken out.", "film's_making": "The film is modelled by 7 cubic, periodic and stoichiometric cells of 161 atoms, with no surface and no hydrogen of their own. A learned potential cooled each from a melt, at 10 K/ps from 1,900 to 700 K, at no pressure. 1 more of this film's cells was dropped for beginning to crystallise. r²SCAN relaxed the cells to zero pressure, though a cube keeps a shear stress of about 1 GPa, and aged them: it put a vacancy (neutral, and +2) or a proton at each O, or a hydride beside each metal atom, relaxed, undid that and relaxed again, and kept any form that was over 0.04 eV lower with no O–O or metal–metal bond. A wider search can still find lower ones. A sputtered or ALD film isn't made so, and its structure may differ.", "known_errors": {"levels": "At 34 sites r²SCAN's search was repeated with twice the effort and another seed. Of their 60 forms, 49 kept their energy within 0.05 eV. Seven came out lower, by up to 0.4 eV (about 30% of r²SCAN's gap), and four higher, by up to 0.75. Forms in five compositions were relaxed again in cells eight times as large, in r²SCAN at the lower cutoff and with no new search. Some bare vacancies then gave their electrons to the band, and fell by 0.4 to 1.5 eV (30% of r²SCAN's gap or more), so the small cell can hold forms that a film wouldn't. They were all three neutral ones whose filled level lay within 0.3 eV of the conduction edge, three of 13 from there to 0.7, and seven of nine at +1 within 0.6, but none of 13 deeper forms. With electrons kept at the defect, 39 levels moved by 0.05 eV (root mean square; 4% of that gap), and 81 formation energies by 0.06, but 20 others, in which more than five atoms move over 0.5 Å, by 0.18 (15%). At the same structures, 16 r²SCAN levels differed in VASP by 0.04 eV, and 40 formation energies by 0.07 (root mean squares; 3 and 5% of the gap). From each method's conduction edge, 29 levels lay on average 0.57 eV higher in r²SCAN than in the RPA with G₀W₀'s edge, and 0.40 higher in HSE06 (19 and 14% of G₀W₀'s gap). DD-PBE0's and HISS's differed from the RPA's by 2 and 5% of it (root mean squares), though their gaps are 17% wider. Where the ionised vacancy barely stays at its site, how far it settles depends on the search. ", "hops": "At 34 sites r²SCAN's search was repeated with twice the effort and another seed. Of their 50 lowest barriers, 37 stayed within 0.05 eV. The rest moved by a median of 24%, and three several-fold, mostly as the defect began in another form. At the full cutoff and with opposite finite differences, 12 hops' r²SCAN prefactors moved by 0.08 of a decade (root mean square; 20%), but the harmonic approximation itself wasn't tested. Converged again in cells eight times as large, in r²SCAN at the lower cutoff, 61 barriers moved by 0.10 eV (root mean square; 12% of their mean), and most where the defect rearranges the film widely. Nine more had saddles whose filled level lay over r²SCAN's conduction edge or within 0.3 eV of it, and at least four of those ionised. Even with their electrons kept at the defect, the nine fell by 25% on average (17% in HSE06 at those structures), and two by over 75%. At the same structures, 31 r²SCAN barriers differed in VASP by 0.05 eV (root mean square; 6%). Against the RPA at the same structures, 36 barriers of defects with H were on average 12% lower in r²SCAN, and 7 to 8% in HSE06 and DD-PBE0, while HISS's scattered by 12%. For 24 of bare vacancies, the root mean square difference was 5% in HSE06 and DD-PBE0, 10% in r²SCAN and 14% in HISS. "}, "lab_check": {"levels": "We found no measured thermodynamic level or formation energy of this defect in an amorphous film, so those and their trends with composition are unchecked. In crystalline ZnO, each method makes the vacancy deep, with no stable +1 charge, as is observed. Its filled level's depth there was 32% (1.0 eV) less than its absorption peak's energy in HSE06, which misses our bar of 0.8 eV, and 9 to 11% less in DD-PBE0 and HISS. With no bar set, 53 neutral vacancies' filled levels in amorphous InGaZnO₄ were compared with the mean optical depths of states in two sorts of transistor, which were put down to vacancies only by comparison with DFT. On average HSE06's were 17 and 31% too shallow, DD-PBE0's 36 and 13% too deep, and HISS's within 15%. HSE06's gap of amorphous InGaZnO₄ is 21% under measured ones, and DD-PBE0's and HISS's are 8 to 9% over.", "hops": "We found no measured barrier or rate that is known to be this defect's, so these values are unchecked. Models of films' anneals and transistors' drift that were built on like calculations have missed their tests against measurements."}, "density_g/cm³": 6.03, "sites": "28 in 7 cells, each chosen at random, apart from its cell's others", "of_which_are_in_a_lower_form_of_their_cell,_to_which_the_defect_led,_and_needn't_be_typical": 3, "mean_gap_eV": {"r²SCAN": 1.2, "HSE06": 2.3, "DD-PBE0": 3.14, "HISS": 3.22, "HSE06, relaxed": 2.36}, "sites_that_trap_no_further_electrons_in_r²SCAN,_which_alone_searched_them": 1, "other_sites_by_their_stable_charge_at_the_conduction_edge,_before_any_hop": {"r²SCAN": {"+2": 24, "0": 3}, "HSE06": {"+2": 22, "0": 5}, "DD-PBE0": {"+2": 14, "0": 13}, "HISS": {"+2": 18, "0": 9}, "HSE06, relaxed": {"+2": 22, "0": 5}}, "sites_whose_lowest_way_out_found_in_r²SCAN_is_to_ionise,_by_charge": {"0": 27}, "the level (+2/0) from the conduction edge, in eV": {"sites": 27, "mean": {"r²SCAN": 0.56, "HSE06": 0.38, "DD-PBE0": 0.03, "HISS": 0.11, "HSE06, relaxed": 0.35}, "standard_deviation": {"r²SCAN": 0.38, "HSE06": 0.39, "DD-PBE0": 0.39, "HISS": 0.43, "HSE06, relaxed": 0.39}, "least": {"r²SCAN": -0.2, "HSE06": -0.39, "DD-PBE0": -0.75, "HISS": -0.75, "HSE06, relaxed": -0.42}, "most": {"r²SCAN": 1.23, "HSE06": 1.05, "DD-PBE0": 0.7, "HISS": 0.79, "HSE06, relaxed": 1.02}, "HSE06's_mean_by_the_metals": {"In2Zn2": "0.73 at 3 sites", "InGaZn": "0.45 at 5 sites"}, "note": "It leaves out the 1 at which r²SCAN traps nothing, and so is probably too deep for the film as a whole. At 5 of those 27 sites it rests on a form that is shallow in r²SCAN, with a filled level over the conduction edge or within 0.3 eV of it, and half or more of such forms ionised in a larger cell."}, "the level (+2/0) from the conduction edge once each charge has made the most downhill of its lowest few hops, if any, in eV": {"sites": 24, "mean": {"r²SCAN": 0.68, "HSE06": 0.5, "DD-PBE0": 0.15, "HISS": 0.23, "HSE06, relaxed": 0.47}, "standard_deviation": {"r²SCAN": 0.36, "HSE06": 0.36, "DD-PBE0": 0.36, "HISS": 0.37, "HSE06, relaxed": 0.36}, "least": {"r²SCAN": 0.04, "HSE06": -0.21, "DD-PBE0": -0.57, "HISS": -0.61, "HSE06, relaxed": -0.23}, "most": {"r²SCAN": 1.23, "HSE06": 1.05, "DD-PBE0": 0.7, "HISS": 0.79, "HSE06, relaxed": 1.02}, "HSE06's_mean_by_the_metals": {"In2Zn2": "0.73 at 3 sites", "InGaZn": "0.45 at 5 sites"}, "note": "It leaves out the 1 at which r²SCAN traps nothing, and so is probably too deep for the film as a whole. At 3 of those 24 sites it rests on a form that is shallow in r²SCAN, with a filled level over the conduction edge or within 0.3 eV of it, and half or more of such forms ionised in a larger cell."}, "the level (+2/0) from the conduction edge with both charges at the chosen site, before any settling elsewhere, in eV": {"sites": 24, "mean": {"r²SCAN": 0.18, "HSE06": -0.01, "DD-PBE0": -0.36, "HISS": -0.31, "HSE06, relaxed": -0.04}, "standard_deviation": {"r²SCAN": 0.28, "HSE06": 0.29, "DD-PBE0": 0.3, "HISS": 0.34, "HSE06, relaxed": 0.29}, "least": {"r²SCAN": -0.41, "HSE06": -0.65, "DD-PBE0": -1.01, "HISS": -0.98, "HSE06, relaxed": -0.68}, "most": {"r²SCAN": 0.63, "HSE06": 0.4, "DD-PBE0": 0.06, "HISS": 0.18, "HSE06, relaxed": 0.36}, "HSE06's_mean_by_the_metals": {"In2Zn2": "0.20 at 3 sites", "InGaZn": "-0.11 at 4 sites"}, "note": "It leaves out the 1 at which r²SCAN traps nothing, and so is probably too deep for the film as a whole. At 5 of those 24 sites it rests on a form that is shallow in r²SCAN, with a filled level over the conduction edge or within 0.3 eV of it, and half or more of such forms ionised in a larger cell."}, "the formation energy at charge +2, in eV": {"sites": 28, "mean": {"r²SCAN": 2.55, "HSE06": 2.71, "DD-PBE0": 3.45, "HISS": 3.69, "HSE06, relaxed": 2.76}, "standard_deviation": {"r²SCAN": 0.63, "HSE06": 0.62, "DD-PBE0": 0.62, "HISS": 0.67, "HSE06, relaxed": 0.62}, "least": {"r²SCAN": 1.43, "HSE06": 1.64, "DD-PBE0": 2.36, "HISS": 2.41, "HSE06, relaxed": 1.73}, "most": {"r²SCAN": 3.92, "HSE06": 4.0, "DD-PBE0": 4.73, "HISS": 5.02, "HSE06, relaxed": 4.05}, "HSE06's_mean_by_the_metals": {"In2GaZn": "2.40 at 6 sites", "In2Zn": "2.79 at 4 sites", "In3": "3.20 at 3 sites"}}, "the formation energy at charge 0, in eV": {"sites": 27, "mean": {"r²SCAN": 3.67, "HSE06": 3.47, "DD-PBE0": 3.51, "HISS": 3.9, "HSE06, relaxed": 3.46}, "standard_deviation": {"r²SCAN": 0.35, "HSE06": 0.36, "DD-PBE0": 0.37, "HISS": 0.41, "HSE06, relaxed": 0.36}, "least": {"r²SCAN": 2.98, "HSE06": 2.77, "DD-PBE0": 2.8, "HISS": 3.17, "HSE06, relaxed": 2.77}, "most": {"r²SCAN": 4.33, "HSE06": 4.21, "DD-PBE0": 4.27, "HISS": 4.82, "HSE06, relaxed": 4.19}, "HSE06's_mean_by_the_metals": {"In2Zn2": "3.51 at 3 sites", "InGaZn": "3.39 at 5 sites"}, "note": "At 5 of those 27 sites it rests on a form that is shallow in r²SCAN, with a filled level over the conduction edge or within 0.3 eV of it, and half or more of such forms ionised in a larger cell."}, "the trapped electrons' Kohn–Sham level, where it's the highest filled one, at charge 0, from the conduction edge, in eV": {"sites": 26, "mean": {"r²SCAN": -0.61, "HSE06": -1.18, "DD-PBE0": -1.94, "HISS": -1.7, "HSE06, relaxed": -1.26}, "standard_deviation": {"r²SCAN": 0.28, "HSE06": 0.37, "DD-PBE0": 0.39, "HISS": 0.45, "HSE06, relaxed": 0.3}, "least": {"r²SCAN": -1.18, "HSE06": -1.93, "DD-PBE0": -2.73, "HISS": -2.62, "HSE06, relaxed": -1.97}, "most": {"r²SCAN": -0.06, "HSE06": -0.46, "DD-PBE0": -1.17, "HISS": -0.77, "HSE06, relaxed": -0.76}, "HSE06's_mean_by_the_metals": {"In2Zn2": "-0.86 at 3 sites", "InGaZn": "-1.28 at 4 sites"}, "note": "It leaves out any site whose level is buried in the valence band in one of these methods, and so may be too shallow. At 5 of those 26 sites it rests on a form that is shallow in r²SCAN, with a filled level over the conduction edge or within 0.3 eV of it, and half or more of such forms ionised in a larger cell."}, "the barrier of the lowest hop found at charge +2 (the vacancy moves), in eV": {"sites": 26, "mean": {"r²SCAN": 0.58, "HSE06": 0.63, "DD-PBE0": 0.64, "HISS": 0.71, "HSE06, relaxed": 0.64}, "standard_deviation": {"r²SCAN": 0.3, "HSE06": 0.34, "DD-PBE0": 0.34, "HISS": 0.41, "HSE06, relaxed": 0.34}, "least": {"r²SCAN": 0.2, "HSE06": 0.2, "DD-PBE0": 0.19, "HISS": 0.15, "HSE06, relaxed": 0.19}, "most": {"r²SCAN": 1.39, "HSE06": 1.52, "DD-PBE0": 1.55, "HISS": 1.76, "HSE06, relaxed": 1.51}, "HSE06's_mean_by_the_metals": {"In2GaZn": "0.86 at 6 sites", "In3": "0.46 at 3 sites"}}, "log10 of the rate per second of the lowest hop found at charge +2 (the vacancy moves), at 100 °C": {"sites": 24, "mean": {"r²SCAN": 5.1, "HSE06": 4.3, "DD-PBE0": 4.1, "HISS": 3.0, "HSE06, relaxed": 4.2}, "standard_deviation": {"r²SCAN": 3.9, "HSE06": 4.4, "DD-PBE0": 4.4, "HISS": 5.2, "HSE06, relaxed": 4.4}}, "log10 of the rate per second of the lowest hop found at charge +2 (the vacancy moves), at 250 °C": {"sites": 24, "mean": {"r²SCAN": 7.4, "HSE06": 6.8, "DD-PBE0": 6.7, "HISS": 5.9, "HSE06, relaxed": 6.7}, "standard_deviation": {"r²SCAN": 2.8, "HSE06": 3.1, "DD-PBE0": 3.1, "HISS": 3.7, "HSE06, relaxed": 3.1}}, "log10 of the rate per second of the lowest hop found at charge +2 (the vacancy moves), at 400 °C": {"sites": 24, "mean": {"r²SCAN": 8.6, "HSE06": 8.2, "DD-PBE0": 8.1, "HISS": 7.5, "HSE06, relaxed": 8.1}, "standard_deviation": {"r²SCAN": 2.2, "HSE06": 2.4, "DD-PBE0": 2.4, "HISS": 2.9, "HSE06, relaxed": 2.4}}, "the barrier of the lowest hop found at charge 0 (the vacancy moves), in eV": {"sites": 15, "mean": {"DD-PBE0": 2.09}, "standard_deviation": {"DD-PBE0": 0.52}, "least": {"DD-PBE0": 1.05}, "most": {"DD-PBE0": 3.14}, "note": "In r²SCAN the defect would probably ionise first at 15 of them, and the hop is shallow at 15 of them, where a larger cell would probably lower its barrier."}, "log10 of the rate per second of the lowest hop found at charge 0 (the vacancy moves), at 100 °C": {"sites": 15, "mean": {"DD-PBE0": -13.9}, "standard_deviation": {"DD-PBE0": 6.9}}, "log10 of the rate per second of the lowest hop found at charge 0 (the vacancy moves), at 250 °C": {"sites": 15, "mean": {"DD-PBE0": -5.9}, "standard_deviation": {"DD-PBE0": 4.9}}, "log10 of the rate per second of the lowest hop found at charge 0 (the vacancy moves), at 400 °C": {"sites": 15, "mean": {"DD-PBE0": -1.4}, "standard_deviation": {"DD-PBE0": 3.8}}}